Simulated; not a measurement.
{"series": "Ions by the loss of NH2 from Hf(NH2)X2, in the gas", "what_changes": "the ligand X", "about": "These values are gathered from the members' own records, and the series may have further members that aren't given here. A pair of members is compared in the methods that have both. The methods disagree on it if two put it in opposite orders, each by more than any stated margin, and it's otherwise too close to tell if one is within that margin. Signs are counted likewise. A percentage is null where the mean size is within the margin. Agreement between methods doesn't show that they're right.", "quantities": [{"quantity": "the threshold at 0 K of dissociative attachment, with the electron on what is lost, in eV", "methods_and_checks": ["A threshold is the least energy that an electron has to bring for the parts at rest, with no barrier or resonance calculated, and a negative one means that the step gives out energy. Single points in PySCF, in a triple-zeta basis with diffuse functions (quadruple zeta for CCSD(T)), on ωB97X-D3(BJ) structures, with a shared spin–orbit shift and, unless the value is vertical, zero-point energy. A member may never have been made. Each ion has the lowest form that any start reached. Other isomers weren't searched for, and may lie lower. Thresholds of attachment aren't checked against measurements."], "members": [{"member": "e⁻ + HfCp2(NH2) → HfCp2 + NH2⁻ (X = Cp)", "note": "The singlet of HfCp2 lies too close to its triplet to be sure of its spin.", "ωB97M-V": 3.96, "PBE0-D3(BJ)": 3.89, "r²SCAN-D4": 3.89, "B2GP-PLYP-D3(BJ)": 3.97}, {"member": "e⁻ + HfF2(NH2) → HfF2 + NH2⁻ (X = F)", "ωB97M-V": 3.64, "PBE0-D3(BJ)": 3.98, "r²SCAN-D4": 4.02, "B2GP-PLYP-D3(BJ)": 3.77, "CCSD(T)": 3.52}, {"member": "e⁻ + HfCl2(NH2) → HfCl2 + NH2⁻ (X = Cl)", "note": "In the reference determinant of CCSD(T), HfCl2 is a mixture of spins (⟨S²⟩ is 0.51, against 0.00 for a pure singlet), which makes CCSD(T) and B2GP-PLYP-D3(BJ) less sure.", "ωB97M-V": 3.75, "PBE0-D3(BJ)": 4.03, "r²SCAN-D4": 4.11, "B2GP-PLYP-D3(BJ)": 3.92, "CCSD(T)": 3.76}, {"member": "e⁻ + Hf(NH2)(NMe2)2 → Hf(NMe2)2 + NH2⁻ (X = NMe2, dimethylamido)", "ωB97M-V": 3.54, "PBE0-D3(BJ)": 3.79, "r²SCAN-D4": 3.99, "B2GP-PLYP-D3(BJ)": 3.62}], "agreement": {"margin": 0.05, "all methods": {"on_each_member's_sign": {"agree": 4, "disagree": 0}, "on_each_pair's_order": {"agree": 1, "disagree": 3, "too_close_to_tell": 2}}, "PBE0-D3(BJ) against ωB97M-V": {"on_each_member's_sign": {"agree": 4, "disagree": 0}, "on_each_pair's_order": {"agree": 3, "disagree": 2, "too_close_to_tell": 1}, "mean_difference": 0.2, "mean_absolute_difference_as_percent_of_the_mean_size": 6.3, "mean_absolute_difference_in_changes_between_members_as_percent_of_their_mean_size": 92.0}, "r²SCAN-D4 against ωB97M-V": {"on_each_member's_sign": {"agree": 4, "disagree": 0}, "on_each_pair's_order": {"agree": 2, "disagree": 3, "too_close_to_tell": 1}, "mean_difference": 0.28, "mean_absolute_difference_as_percent_of_the_mean_size": 8.5, "mean_absolute_difference_in_changes_between_members_as_percent_of_their_mean_size": 115.3}, "B2GP-PLYP-D3(BJ) against ωB97M-V": {"on_each_member's_sign": {"agree": 4, "disagree": 0}, "on_each_pair's_order": {"agree": 5, "disagree": 0, "too_close_to_tell": 1}, "mean_difference": 0.0975, "mean_absolute_difference_as_percent_of_the_mean_size": 2.6, "mean_absolute_difference_in_changes_between_members_as_percent_of_their_mean_size": 38.7}, "CCSD(T) against ωB97M-V": {"on_each_member's_sign": {"agree": 2, "disagree": 0}, "on_each_pair's_order": {"agree": 1, "disagree": 0}, "mean_difference": -0.055, "mean_absolute_difference_as_percent_of_the_mean_size": 1.8, "mean_absolute_difference_in_changes_between_members_as_percent_of_their_mean_size": 118.2}}}, {"quantity": "the threshold at 0 K of dissociative ionisation, in eV", "methods_and_checks": ["A threshold is the least energy that an electron has to bring for the parts at rest, with no barrier or resonance calculated, and a negative one means that the step gives out energy. Single points in PySCF, in a triple-zeta basis with diffuse functions (quadruple zeta for CCSD(T)), on ωB97X-D3(BJ) structures, with a shared spin–orbit shift and, unless the value is vertical, zero-point energy. A member may never have been made. Each ion has the lowest form that any start reached. Other isomers weren't searched for, and may lie lower. The check that follows covers only the members that are marked as within it. On 16 measured thresholds of dissociative ionisation (of halomethanes, three hydrides and three carbonyls), ωB97M-V is off by a mean of 0.25 eV (2.1%), which passes the limit of 3% that was set beforehand, as do its trends."], "members": [{"member": "e⁻ + HfCp2(NH2) → HfCp2⁺ + NH2 + 2 e⁻ (X = Cp)", "ωB97M-V": 9.86, "PBE0-D3(BJ)": 9.74, "r²SCAN-D4": 9.82, "B2GP-PLYP-D3(BJ)": 9.9}, {"member": "e⁻ + HfF2(NH2) → HfF2⁺ + NH2 + 2 e⁻ (X = F)", "ωB97M-V": 12.09, "PBE0-D3(BJ)": 12.05, "r²SCAN-D4": 12.03, "B2GP-PLYP-D3(BJ)": 12.1, "CCSD(T)": 12.1}, {"member": "e⁻ + HfCl2(NH2) → HfCl2⁺ + NH2 + 2 e⁻ (X = Cl)", "ωB97M-V": 12.08, "PBE0-D3(BJ)": 11.97, "r²SCAN-D4": 11.99, "B2GP-PLYP-D3(BJ)": 12.03, "CCSD(T)": 12.09}, {"member": "e⁻ + Hf(NH2)(NMe2)2 → Hf(NMe2)2⁺ + NH2 + 2 e⁻ (X = NMe2, dimethylamido)", "ωB97M-V": 10.08, "PBE0-D3(BJ)": 9.94, "r²SCAN-D4": 9.96, "B2GP-PLYP-D3(BJ)": 9.98}], "agreement": {"margin": 0.05, "all methods": {"on_each_member's_sign": {"agree": 4, "disagree": 0}, "on_each_pair's_order": {"agree": 5, "disagree": 0, "too_close_to_tell": 1}}, "PBE0-D3(BJ) against ωB97M-V": {"on_each_member's_sign": {"agree": 4, "disagree": 0}, "on_each_pair's_order": {"agree": 5, "disagree": 0, "too_close_to_tell": 1}, "mean_difference": -0.102, "mean_absolute_difference_as_percent_of_the_mean_size": 0.9, "mean_absolute_difference_in_changes_between_members_as_percent_of_their_mean_size": 3.6}, "r²SCAN-D4 against ωB97M-V": {"on_each_member's_sign": {"agree": 4, "disagree": 0}, "on_each_pair's_order": {"agree": 5, "disagree": 0, "too_close_to_tell": 1}, "mean_difference": -0.0775, "mean_absolute_difference_as_percent_of_the_mean_size": 0.7, "mean_absolute_difference_in_changes_between_members_as_percent_of_their_mean_size": 3.1}, "B2GP-PLYP-D3(BJ) against ωB97M-V": {"on_each_member's_sign": {"agree": 4, "disagree": 0}, "on_each_pair's_order": {"agree": 5, "disagree": 0, "too_close_to_tell": 1}, "mean_difference": -0.025, "mean_absolute_difference_as_percent_of_the_mean_size": 0.5, "mean_absolute_difference_in_changes_between_members_as_percent_of_their_mean_size": 5.5}, "CCSD(T) against ωB97M-V": {"on_each_member's_sign": {"agree": 2, "disagree": 0}, "on_each_pair's_order": {"agree": 0, "disagree": 0, "too_close_to_tell": 1}, "mean_difference": 0.01, "mean_absolute_difference_as_percent_of_the_mean_size": 0.1, "mean_absolute_difference_in_changes_between_members_as_percent_of_their_mean_size": null}}}, {"quantity": "the threshold at 0 K of dissociative attachment, with the electron on what remains, in eV", "methods_and_checks": ["A threshold is the least energy that an electron has to bring for the parts at rest, with no barrier or resonance calculated, and a negative one means that the step gives out energy. Single points in PySCF, in a triple-zeta basis with diffuse functions (quadruple zeta for CCSD(T)), on ωB97X-D3(BJ) structures, with a shared spin–orbit shift and, unless the value is vertical, zero-point energy. A member may never have been made. Each ion has the lowest form that any start reached. Other isomers weren't searched for, and may lie lower. Thresholds of attachment aren't checked against measurements."], "members": [{"member": "e⁻ + HfCp2(NH2) → HfCp2⁻ + NH2 (X = Cp)", "ωB97M-V": 4.54, "PBE0-D3(BJ)": 4.13, "r²SCAN-D4": 4.05, "B2GP-PLYP-D3(BJ)": 4.42}, {"member": "e⁻ + HfF2(NH2) → HfF2⁻ + NH2 (X = F)", "ωB97M-V": 3.52, "PBE0-D3(BJ)": 3.61, "r²SCAN-D4": 3.7, "B2GP-PLYP-D3(BJ)": 3.59, "CCSD(T)": 3.47}, {"member": "e⁻ + HfCl2(NH2) → HfCl2⁻ + NH2 (X = Cl)", "ωB97M-V": 3.17, "PBE0-D3(BJ)": 3.29, "r²SCAN-D4": 3.41, "B2GP-PLYP-D3(BJ)": 3.22, "CCSD(T)": 3.13}, {"member": "e⁻ + Hf(NH2)(NMe2)2 → Hf(NMe2)2⁻ + NH2 (X = NMe2, dimethylamido)", "ωB97M-V": 4.3, "PBE0-D3(BJ)": 4.24, "r²SCAN-D4": 4.27, "B2GP-PLYP-D3(BJ)": 4.32}], "agreement": {"margin": 0.05, "all methods": {"on_each_member's_sign": {"agree": 4, "disagree": 0}, "on_each_pair's_order": {"agree": 5, "disagree": 1}}, "PBE0-D3(BJ) against ωB97M-V": {"on_each_member's_sign": {"agree": 4, "disagree": 0}, "on_each_pair's_order": {"agree": 5, "disagree": 1}, "mean_difference": -0.065, "mean_absolute_difference_as_percent_of_the_mean_size": 4.4, "mean_absolute_difference_in_changes_between_members_as_percent_of_their_mean_size": 35.6}, "r²SCAN-D4 against ωB97M-V": {"on_each_member's_sign": {"agree": 4, "disagree": 0}, "on_each_pair's_order": {"agree": 5, "disagree": 1}, "mean_difference": -0.025, "mean_absolute_difference_as_percent_of_the_mean_size": 6.1, "mean_absolute_difference_in_changes_between_members_as_percent_of_their_mean_size": 49.1}, "B2GP-PLYP-D3(BJ) against ωB97M-V": {"on_each_member's_sign": {"agree": 4, "disagree": 0}, "on_each_pair's_order": {"agree": 6, "disagree": 0}, "mean_difference": 0.005, "mean_absolute_difference_as_percent_of_the_mean_size": 1.7, "mean_absolute_difference_in_changes_between_members_as_percent_of_their_mean_size": 12.3}, "CCSD(T) against ωB97M-V": {"on_each_member's_sign": {"agree": 2, "disagree": 0}, "on_each_pair's_order": {"agree": 1, "disagree": 0}, "mean_difference": -0.045, "mean_absolute_difference_as_percent_of_the_mean_size": 1.3, "mean_absolute_difference_in_changes_between_members_as_percent_of_their_mean_size": 2.9}}}]}